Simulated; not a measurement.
{"formula": "Fe3O4", "space_group": "Fd-3m", "property": "sound speeds, the Debye temperature, and rough estimates of the thermal conductivity", "method": {"name": "Christoffel's equation for sound, starting from the crystal as relaxed in r²SCAN+D4", "program": "dft", "in_general": "The elastic constants, from strained cells in the ground state's own method, give the speeds and the Debye temperature. Cahill's model gives the conductivity of a glass, and Slack's formula a rough one for the crystal, with no scattering calculated and the anharmonicity guessed from Poisson's ratio. In our test on 51 measured crystals, with r²SCAN's elastic constants, Slack's was typically off by a factor of 2.6, either way. The ground state's own program gives the stresses. Our own scripts fit the elastic constants to them, and apply the published formulas.", "caveats": ["The ground state's runs didn't search the filling of the open d or f shell, so a state of lower energy, perhaps with a gap, may have been missed."]}, "values": {"longitudinal_sound_speed_of_a_polycrystal_in_km/s": null, "shear_sound_speed_of_a_polycrystal_in_km/s": null, "Debye_mean_of_the_sound_speeds_in_km/s": null, "highest_sound_speed_in_any_direction_in_km/s": null, "lowest_sound_speed_in_any_direction_in_km/s": null, "acoustic_impedance_of_a_polycrystal_in_MRayl": null, "Debye_temperature_from_the_elastic_constants_in_K": null, "least_lattice_thermal_conductivity_at_300_K_by_Cahill's_model_in_W/(m_K)": null, "lattice_thermal_conductivity_at_300_K_by_Slack's_formula_in_W/(m_K)": null}, "structure": {"origin_choice": 2, "cell": {"a": 8.392}, "sites": [["Fe", "8a", 0.125, 0.125, 0.125], ["Fe", "16d", 0.5, 0.5, 0.5], ["O", "32e", 0.2543, 0.2543, 0.2543]], "relaxed_in": "r²SCAN+D4", "starting_structure": "a measured one from the Crystallography Open Database"}, "notes_on_the_results": {"notes": ["Sound, from the elastic constants by the DFT code's r²SCAN+D4: not settled. By the program dftd4, D4's coefficients change steeply with the strain, as they do at a step in that term, so the stresses give no reliable elastic constants."]}, "run_times": {"this_calculation": ["r²SCAN+D4 relaxation in a fixed cell for the elastic constants, 3 runs (14 atoms, 12×12×12 k-mesh, spin-polarised): from 47 s (1 step) to 8.7 min (5 steps) on 16 vCPUs, summing to 14 min.", "dftd4, D4 dispersion coefficients under strain (14 atoms): 1 s on 4 vCPUs (AMD EPYC).", "Together these used 3.7 vCPU-hours."]}}